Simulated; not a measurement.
{"formula": "Ag2VO2(AsO4)", "space_group": "P-1", "property": "point defect", "of": {"defect": "interstitial H"}, "method": {"name": "HSE06 supercell at one k-point, with the atoms held where r²SCAN left them after a search in PBEsol, and corrected for its size", "program": "VASP 6.6.1, with our DFT code for the band gap and the permittivities, and pydefect 0.10.1 for the correction"}, "notes": ["Charges from +1 to −1 were calculated, in a supercell of 100 atoms whose images lie 9.8 Å apart. There, at one mean-value k-point, away from Γ, VASP relaxed twelve defect structures with PBEsol, and then, with r²SCAN, the best at each charge that the defect held. A relaxation stops, often at its first step in the second functional, once it is predicted to gain under 4 meV more in the first or 8 meV in the second, and that gain is counted. One that runs out of steps may have up to 50 meV left. The size correction (after Kumagai and Oba) uses a static permittivity of 9 to 27 by axis.", "Only its likeliest places were calculated, so a lower one may have been missed. Only the nearest neighbours are listed, so longer bonds may be left out.", "In such a compound of V, HSE06's gap may be too wide as well as too narrow, and the levels' depths err with it.", "The remaining notes are on the crystal's structure and ground state.", "r²SCAN puts Cu's and Ag's filled d levels too high, so such a compound's gap is typically 0.8 to 1.5 eV too narrow, and can close."], "caution": "Some of these results are doubtful; see the notes after them.", "values": {"host_band_gap_eV": 2.91, "stable_charges": [1, 0], "transition_levels": [{"charges": "+1/0", "above_valence_band_eV": 1.99, "below_conduction_band_eV": 0.91}]}, "structure": {"cell": {"a": 6.424, "b": 6.376, "c": 7.098, "alpha": 92.69, "beta": 115.85, "gamma": 89.47}, "sites": [["Ag", "2i", 0.1098, 0.3851, 0.2106], ["Ag", "2i", 0.3136, 0.5956, 0.6514], ["V", "2i", 0.1196, 0.08, 0.7296], ["As", "2i", 0.3461, 0.8504, 0.1906], ["O", "2i", 0.0022, 0.7952, 0.4999], ["O", "2i", 0.1653, 0.9966, 0.2579], ["O", "2i", 0.2103, 0.2685, 0.9083], ["O", "2i", 0.2259, 0.8114, 0.926], ["O", "2i", 0.3963, 0.6191, 0.3075], ["O", "2i", 0.4075, 0.0053, 0.7201]], "relaxed_in": "r²SCAN", "starting_structure": "a calculated one from the Materials Project"}, "ground_state": {"method": "r²SCAN", "program": "our DFT code", "energy_above_hull_meV_per_atom": 1, "magnetic_order": "none"}, "notes_on_the_results": {"notes": ["VASP then ran HSE06 on three of the defect's structures and on the perfect cell, with the atoms held. Those are the states that were stable in r²SCAN or might become so, and the hybrid hasn't tested any other charge. The valence-band top is the perfect cell's highest level, moved by r²SCAN's step from its k-point to the true top, and the gap of 2.9 eV is HSE06's by our DFT code.", "As the Fermi level rises through the gap, the defect's charge goes from +1 to 0. (+1/0) lies 1.99 eV above the valence-band top and 0.91 eV below the conduction-band bottom. No negative state was found to be stable in the gap.", "Counting from the valence-band top, the study from r²SCAN's energies, in the same gap, has (+1/0) at 2.09 eV.", "At a charge of +1, it has 2 O at 1.13 to 1.33 Å. At a charge of 0, with one unpaired electron and 75% of the atoms' spin on one V, it has 2 O at 1.11 to 1.33 Å.", "At a charge of 0, HSE06 leaves a force of 2.6 eV/Å, net of any in the perfect cell, on an atom, so that state might gain up to some tenths of an eV by relaxing.", "The remaining notes are on the crystal's structure and ground state.", "The crystal's relaxation moved far from the starting structure."], "on_the_method": {"known_error": "This sort of defect wasn't checked systematically, but donors' levels deeper than 0.1 eV were 0.3 eV from measured ones on average, and anion vacancies' 0.5 eV."}}, "run_times": {"this_property": ["Our DFT code, r²SCAN single point (20 atoms, 36 k-points): 11 s on 4 vCPUs (AMD EPYC).", "Our DFT code, HSE06 single point with band energies (20 atoms, 36 k-points, bands at 8 k-points): 3.4 min on 16 vCPUs (AMD EPYC).", "Our DFT code, r²SCAN single point with band energies (20 atoms, 72 k-points, bands at 4 k-points): 10 s on 16 vCPUs (AMD EPYC).", "Our DFT code, r²SCAN DFPT Γ-point phonons, permittivity and Born charges with their ground state (20 atoms, 72 k-points, further k-points of its own for the field's response): 2.2 min on 16 vCPUs (AMD EPYC).", "Our DFT code, r²SCAN DFPT Γ-point phonons with their ground state (20 atoms, 240 k-points): 4.2 min on 16 vCPUs (AMD EPYC).", "pydefect, finite-size charge corrections, 14 runs: 2 to 3 s each on 4 vCPUs (AMD EPYC), summing to 39 s.", "Its runs, timed or not, include those on the perfect crystal, and the semilocal search for the defect's structures."]}}